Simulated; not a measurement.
{"formula": "Sr2OBr2", "space_group": "Ibam", "property": "Bader charges", "method": {"name": "r²SCAN+rVV10, with Bader's analysis of the density", "program": "our DFT code", "known_error": "In our tests on over 100 crystals, our DFT code's and VASP's mean charges of an element differed by 0.01 e in the median, and by about 0.3 e at most, in perchlorates, where our DFT code's match a calculation with all the electrons."}, "notes": ["A Bader charge is not an oxidation state: in a salt it's usually smaller, and in an alloy it also counts how the atoms share the space.", "Our own script averages the atoms' charges, and gives any maximum of the density on a bond between two like atoms of a non-metal or metalloid to those atoms.", "The remaining notes are on the crystal's structure and ground state.", "The gap in r²SCAN+rVV10 is typically 20 to 30% too narrow, by our tests."], "values": {"mean_charges_e": {"Sr": 1.57, "O": -1.48, "Br": -0.83}, "mean_basin_volumes_Å3": {"Sr": 19.3, "O": 17.2, "Br": 39.3}}, "structure": {"cell": {"a": 7.07, "b": 12.084, "c": 6.296}, "sites": [["Sr", "8j", 0.187, 0.0946, 0], ["O", "4a", 0, 0, 0.25], ["Br", "8j", 0.1401, 0.3511, 0]], "relaxed_in": "r²SCAN+rVV10", "starting_structure": "a calculated one, made by putting other elements into a structure from the Materials Project or the Crystallography Open Database and relaxing it with the learned potential PET-OMat"}, "ground_state": {"method": "r²SCAN+rVV10", "program": "our DFT code", "energy_above_hull_meV_per_atom": 17, "magnetic_order": "none"}, "run_times": {"this_property": ["Our DFT code, r²SCAN+rVV10 single point with Bader charges (10 atoms, 147 k-points): 17 s on 4 vCPUs (Intel Xeon)."]}}